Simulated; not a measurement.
{"formula": "Ti3MoN4", "space_group": "Pm-3m", "property": "pair of antisites", "of": {"defect": "Mo and Ti on each other's sites", "charge": 0}, "method": {"name": "r²SCAN supercell, relaxed in a fixed cell", "program": "dft", "known_error": "It wasn't checked against measurement; in seven tests a larger cell changed it by up to 0.34 eV, and may change it by more where the two atoms aren't neighbours or leave their sites."}, "structure": {"cell": {"a": 4.254}, "sites": [["Ti", "3c", 0, 0.5, 0.5], ["Mo", "1a", 0, 0, 0], ["N", "1b", 0.5, 0.5, 0.5], ["N", "3d", 0.5, 0, 0]], "relaxed_in": "r²SCAN", "starting_structure": "an ordered model of a disordered alloy, made by putting other elements into a structure from the Materials Project or the Crystallography Open Database and relaxing it with the learned potential PET-OMat"}, "values": {"energy_to_exchange_two_nearby_atoms_eV": null}, "ground_state": {"method": "r²SCAN", "program": "dft", "energy_above_hull_meV_per_atom": 95, "magnetic_order": "none"}, "notes_on_the_results": {"notes": ["Its energy isn't settled. The crystal itself has a lower form, into which the defect lets it relax. With both atoms back on their own sites, the supercell of 72 atoms relaxes to 9 meV per atom under the crystal, or 0.61 eV in all. There Mo has moved furthest, by 0.28 Å, and to within 0.1 Å the space group is P1. In a metal, so small a gain may come from the sampling of k-points. In a supercell of 72 atoms that repeats every 9.5 Å, the calculation gave −0.82 eV for the exchange of Mo–Ti (3.01 Å). The swap is set against the supercell relaxed without it, which lies 0.61 eV under the undistorted crystal. A lone swap's energy in this crystal may be very different, so nothing here counts as a value. A learned potential (PET-OMat) finds the crystal itself ready to distort, as DFT does, so DFT started from the undistorted crystal. Other minima weren't looked for, and one may be lower."]}, "run_times": {"this_property": ["The learned potential PET-OMat, relaxations of a supercell with an antisite pair (72 atoms, 1 defect position): 31 s on 16 vCPUs (AMD EPYC).", "r²SCAN relaxation in a fixed cell, 2 runs (72 atoms, 3×3×3 k-mesh): 2.4 min (13 steps) and 2.4 min (9 steps) on 16 vCPUs (AMD EPYC).", "r²SCAN single point, 5 runs: from 18 s (8 atoms, 1,944 k-points) to 5.0 min (72 atoms, 6×6×6 k-mesh) on 16 vCPUs (AMD EPYC), summing to 14 min.", "r²SCAN single point (8 atoms, 243 k-points): 14 s on 4 vCPUs (AMD EPYC).", "Together these used 5.2 vCPU-hours.", "Its runs, timed or not, include those on the perfect crystal."]}}